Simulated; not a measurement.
{"material": "ZrO2 with Sr on 3.12% of the cation sites and compensating vacancies on 1.56% of the O sites, as a (111) film at -2% biaxial strain", "series": ["Fluorite oxides with 1 Sr on cation sites and 1 anion vacancy, in a cell of 32 formula units, as a (111) film at -2% strain: the host changes", "ZrO2 with 1 Sr on cation sites and 1 anion vacancy, in a cell of 32 formula units, as a (111) film: the strain changes", "ZrO2 with 1 X on cation sites and 1 anion vacancy, in a cell of 32 formula units, as a (111) film at -2% strain: the element X changes", "ZrO2 with n Sr on cation sites and n anion vacancies, in a cell of 32 formula units, as a (111) film at -2% strain: the number n changes"], "method": "Plane-wave PAW DFT in our DFT code, with static nuclei, in a neutral periodic cell of 32 formula units, Zr31SrO63. Structures were searched with the learned potential PET-MAD, which also proposed the steps, and relaxed on r²SCAN+rVV10's forces at the k-point (¼, ¼, ¼). Values in r²SCAN, PBEsol and LDA are each relaxed again in that functional, on its own lattice, and HSE06's are single points on the r²SCAN+rVV10 structures. Energies, gaps and charges are taken on four k-points that include Γ, after a search for lower electronic states, which also tries spin in the main method, and in the others if the gap is narrow. A gap is between the last filled and the first empty level there, a defect's included. The smooth cutoff is centred at 570 eV, or 510 eV in HSE06. The film is a bulk cell with no surfaces, whose plane is held at this strain from the same composition's stress-free polar phase (positive is tensile). It can stretch and shear out of that plane. The polar phase's long axis is a, its polar and spacer layers alternate along b, and its polar axis is c. Space groups are those of the pure oxides. The starting state was tested for a plateau by relaxing its atoms further, towards 0.001 eV/Å, and then its cell if they moved, and any fall of over 0.5 meV per formula unit was kept. The reversed states and any minimum on a route weren't tested so. The cations are in one fixed quasi-random arrangement. Coordinations are Hoppe's effective ones, with their weighted bond lengths. The dopants' and vacancies' sites aren't searched again in the reversed state, so it can differ in energy. Uniform reversal is a climbing elastic band on which the rows of anions along c are held in step, as is the ions' net shift along a and b. The atoms are otherwise free. A barrier is its top over the starting state. That top wasn't tested for a second unstable direction, so a lower way may lie beside it. The polarisation is half the charge that a reversal moves along c, by Berry phases. Those phases, and the images' and the reversed state's energies, are at (¼, ¼, ¼). The steepest slope is the field along c at which the band's own path would run downhill throughout. Nothing is relaxed in a field, so it only estimates the intrinsic coercive field. Real films switch by nuclei and moving walls, at lower fields. The free path holds no atoms, and its barrier depends on the cell's size. It was searched with PET-MAD, on which its way between the saddles rests. The other methods have only the saddle that is highest in the main one.", "known_errors": ["The checks against measurements give mean differences, for r²SCAN+rVV10 unless another method is named. Our marks were set beforehand. A value's is in brackets, and changes between compositions or stresses have to be within 50% of their size, with 80% going the right way.", "The polarisation by the tetragonal route, against spontaneous ones inferred from Y-doped HfO2 films: 12% off on 3 values (mark 20%). This met our marks.", "That polarisation, against √3 times the remanent one of (111) HfO2 films with Ce, Y or Zr: 2.1 times as large on 5 values (mark 20%); the changes are 46% off; 2 of 2 go the right way. This missed our marks. A remanent value counts only the part of a film that is polar and switches.", "The steepest slope of a uniform reversal's energy against its polarisation, on the route where it's least, against the coercive fields along c of (111) HfO2 films with Ce, Y or Zr: 7.7 times as large on 5 values (mark 50%). This missed our marks. Films switch by nuclei and moving walls.", "Barriers have no measured values. Other dopants weren't checked, nor the effects of vacancies or strain.", "VASP's r²SCAN+rVV10 differs by 4% on 22 barriers (of 74 meV per formula unit on average).", "In undoped crystals, on 24 barriers (of 106 meV per formula unit on average), the differences from the RPA are 5% for r²SCAN+rVV10, 7% for r²SCAN, 5% for PBEsol, 9% for LDA and 12% for HSE06.", "The free path is searched twice, the second time harder, and the lower sound one is kept. ", "Our DFT code warns that the Berry phases' mesh is coarse, but 2×2×4 k-points changed 15 polarisations by 0.3% at most.", "Another quasi-random arrangement of the dopants changed 48 uniform barriers by 11% on average, and 37 meV per formula unit at most."], "doubts": ["Some of these results are doubtful; see the notes after them."], "starting_state": {"r²SCAN+rVV10": {"a_b_c_A": [5.237, 5.03, 5.071], "angles_deg": [88.5, 88.6, 88.6], "volume_per_cation_site_A3": 33.37, "by_element": {"Sr": {"coordination": 6.3, "bond_A": 2.429, "bader_charge_e": 1.59}, "Zr": {"coordination": 6.7, "bond_A": 2.13, "bader_charge_e": 2.68}, "O": {"coordination": 3.4, "bond_A": 2.131, "bader_charge_e": -1.34}}, "mean_anion_shifts_from_fluorite_A": {"tetragonal_along_a": 0.347, "polar_along_c": 0.297, "antipolar_along_c": 0.291}, "mean_stress_in_the_plane_GPa": -7.8}, "gap_eV": {"r²SCAN+rVV10": 3.99, "HSE06": 5.1}}, "uniform_reversal": {"by the tetragonal structure": {"motion": "The threefold oxygens go back through their fluorite sites, and the same layers end polar.", "barrier_meV_per_formula_unit": {"r²SCAN+rVV10": 43.4, "r²SCAN": 43.5, "PBEsol": 41.1, "HSE06": 35.7}, "polarisation_uC_per_cm2": {"r²SCAN+rVV10": 51.9, "r²SCAN": 49.5, "PBEsol": 52.2}, "steepest_slope_as_a_field_there_and_back_MV_per_cm": {"r²SCAN+rVV10": [8.1, 5.7], "r²SCAN": [8.4, 7.6], "PBEsol": [7.6, 6.5]}, "reversed_state's_energy_meV_per_formula_unit": {"r²SCAN+rVV10": 36.7, "r²SCAN": 34.1, "PBEsol": 32.5}, "r²SCAN+rVV10": {"tetragonal_minimum": "yes", "polarisation_normal_to_the_film_uC_per_cm2": 30.9, "anions'_mean_travel_against_the_cations_A": 0.555, "effective_charge_of_an_anion_over_that_travel_e": -1.98, "images": {"charge_switched_uC_per_cm2": [0.0, 7.1, 15.1, 25.6, 34.0, 43.4, 52.9, 62.0, 71.8, 80.9, 88.7, 96.8, 103.7], "energy_meV_per_formula_unit": [0.0, 6.0, 18.5, 26.3, 22.0, 11.2, 4.8, 11.2, 27.0, 39.7, 43.4, 39.9, 36.7], "largest_force_left_eV_per_A": 0.03}}, "top": {"r²SCAN+rVV10": {"a_b_c_A": [5.233, 5.06, 5.093], "angles_deg": [87.9, 88.4, 88.3], "volume_per_cation_site_A3": 33.67, "by_element": {"Sr": {"coordination": 6.4, "bond_A": 2.368, "bader_charge_e": 1.58}, "Zr": {"coordination": 6.4, "bond_A": 2.125, "bader_charge_e": 2.69}, "O": {"coordination": 3.3, "bond_A": 2.128, "bader_charge_e": -1.35}}, "mean_anion_shifts_from_fluorite_A": {"tetragonal_along_a": 0.307, "polar_along_c": -0.174, "antipolar_along_c": -0.149}, "mean_stress_in_the_plane_GPa": -7.6}, "gap_eV": {"r²SCAN+rVV10": 4.0, "HSE06": 5.12}}}, "with the layers changing roles": {"motion": "The spacer layers turn polar as the polar ones turn into spacers. Halfway is the Pbcn structure, or the tetragonal one where the antipolar shift vanishes.", "barrier_meV_per_formula_unit": {"r²SCAN+rVV10": 41.3, "r²SCAN": 35.7, "PBEsol": 37.0, "HSE06": 32.8}, "polarisation_uC_per_cm2": {"r²SCAN+rVV10": 51.1, "r²SCAN": 48.7, "PBEsol": 50.9, "LDA": 52.2}, "steepest_slope_as_a_field_there_and_back_MV_per_cm": {"r²SCAN": [6.4, 3.5], "PBEsol": [7.0], "LDA": [9.6, 7.1]}, "reversed_state's_energy_meV_per_formula_unit": {"r²SCAN+rVV10": 33.4, "r²SCAN": 29.8, "PBEsol": 31.1, "LDA": 35.3}, "no_field": "In r²SCAN+rVV10 the band takes another way, or is too irregular for one.", "antipolar_shift_near_halfway_A": {"r²SCAN+rVV10": 0.03, "r²SCAN": 0.02, "PBEsol": 0.03, "LDA": 0.02}, "r²SCAN+rVV10": {"polarisation_normal_to_the_film_uC_per_cm2": 30.5, "anions'_mean_travel_against_the_cations_A": 0.547, "effective_charge_of_an_anion_over_that_travel_e": -1.98, "images": {"charge_switched_uC_per_cm2": [0.0, 10.5, 23.1, 39.8, 57.3, 55.0, 55.1, 54.4, 65.1, 74.7, 85.1, 93.1, 102.2], "energy_meV_per_formula_unit": [0.0, 10.1, 26.2, 22.7, 16.2, 16.0, 17.7, 13.2, 19.7, 34.0, 41.3, 38.0, 33.4], "largest_force_left_eV_per_A": 0.05}}, "top": {"r²SCAN+rVV10": {"a_b_c_A": [5.244, 5.063, 5.103], "angles_deg": [87.8, 88.2, 88.2], "volume_per_cation_site_A3": 33.82, "by_element": {"Sr": {"coordination": 6.4, "bond_A": 2.408, "bader_charge_e": 1.59}, "Zr": {"coordination": 6.3, "bond_A": 2.122, "bader_charge_e": 2.68}, "O": {"coordination": 3.2, "bond_A": 2.126, "bader_charge_e": -1.35}}, "mean_anion_shifts_from_fluorite_A": {"tetragonal_along_a": 0.313, "polar_along_c": -0.153, "antipolar_along_c": 0.163}, "mean_stress_in_the_plane_GPa": -6.8}, "gap_eV": {"r²SCAN+rVV10": 4.06, "HSE06": 5.17}}}, "across the cation planes": {"motion": "The threefold oxygens go on through a plane of cations, by the Pbcm structure. That moves charge the opposite way to the other two routes.", "barrier_meV_per_formula_unit": {"r²SCAN+rVV10": 114.0, "r²SCAN": 125.3, "PBEsol": 117.9, "LDA": 115.2, "HSE06": 144.1}, "polarisation_uC_per_cm2": {"r²SCAN+rVV10": 62.3, "r²SCAN": 63.7, "PBEsol": 62.7, "LDA": 62.7}, "steepest_slope_as_a_field_there_and_back_MV_per_cm": {"r²SCAN+rVV10": [13.4, 15.0], "r²SCAN": [14.2, 15.9], "PBEsol": [14.5, 16.8], "LDA": [14.7, 17.3]}, "reversed_state's_energy_meV_per_formula_unit": {"r²SCAN+rVV10": -1.5, "r²SCAN": -1.1, "PBEsol": -1.2, "LDA": -1.5}, "r²SCAN+rVV10": {"polarisation_normal_to_the_film_uC_per_cm2": 37.1, "anions'_mean_travel_against_the_cations_A": 0.654, "effective_charge_of_an_anion_over_that_travel_e": -2.01, "images": {"charge_switched_uC_per_cm2": [0.0, 7.9, 18.0, 31.0, 46.5, 64.0, 80.6, 95.1, 107.3, 117.0, 124.5], "energy_meV_per_formula_unit": [0.0, 6.0, 26.9, 62.4, 98.7, 113.9, 99.2, 63.6, 26.0, -1.5], "largest_force_left_eV_per_A": 0.06}}, "top": {"r²SCAN+rVV10": {"a_b_c_A": [5.255, 4.994, 5.015], "angles_deg": [89.5, 89.0, 88.8], "volume_per_cation_site_A3": 32.89, "by_element": {"Sr": {"coordination": 6.0, "bond_A": 2.44, "bader_charge_e": 1.58}, "Zr": {"coordination": 6.1, "bond_A": 2.116, "bader_charge_e": 2.67}, "O": {"coordination": 3.0, "bond_A": 2.106, "bader_charge_e": -1.34}}, "mean_anion_shifts_from_fluorite_A": {"tetragonal_along_a": 0.361, "polar_along_c": 0.624, "antipolar_along_c": 0.624}, "mean_stress_in_the_plane_GPa": -5.3}, "gap_eV": {"r²SCAN+rVV10": 3.81, "HSE06": 4.88}}}}, "easiest_uniform_route": {"r²SCAN+rVV10": "with the layers changing roles", "r²SCAN": "with the layers changing roles", "PBEsol": "with the layers changing roles", "HSE06": "with the layers changing roles"}, "lowest_free_path_found": {"search": "PET-MAD relaxed 14 paths, towards 3 reversed states. The one that was kept, by its r²SCAN+rVV10 top, began as the route across the cation planes, taken by single rows of oxygen. It has 6 high summits in PET-MAD, of which r²SCAN+rVV10 refined 1.", "barrier_meV_per_formula_unit": {"r²SCAN+rVV10": 25.9, "r²SCAN": 26.1, "PBEsol": 23.8, "LDA": 26.4, "HSE06": 28.6}, "PET-MAD": {"deepest_well_on_the_way_under_both_polar_states_meV_per_formula_unit": 18}, "r²SCAN+rVV10": {"barrier_eV_per_cell": 0.83, "barrier_over_the_lowest_uniform_one": 0.63, "rows_of_oxygen_at_the_top": {"under a fifth of the way": 5, "on their way": 3, "over four fifths of the way": 0}}, "top": {"r²SCAN+rVV10": {"a_b_c_A": [5.215, 5.05, 5.112], "angles_deg": [87.8, 88.4, 88.6], "volume_per_cation_site_A3": 33.61, "by_element": {"Sr": {"coordination": 6.4, "bond_A": 2.436, "bader_charge_e": 1.59}, "Zr": {"coordination": 6.6, "bond_A": 2.131, "bader_charge_e": 2.68}, "O": {"coordination": 3.3, "bond_A": 2.131, "bader_charge_e": -1.34}}, "mean_anion_shifts_from_fluorite_A": {"tetragonal_along_a": 0.338, "polar_along_c": 0.409, "antipolar_along_c": 0.41}, "mean_stress_in_the_plane_GPa": -5.4}, "gap_eV": {"r²SCAN+rVV10": 4.06, "HSE06": 5.18}}}, "changes": {"from": "ZrO2 with Sr on 3.12% of the cation sites and compensating vacancies on 1.56% of the O sites, as a (111) film at 0% biaxial strain", "the barrier to uniform reversal by the tetragonal structure, in meV per formula unit": {"r²SCAN+rVV10": 3.7, "r²SCAN": 5.7, "PBEsol": 3.5, "HSE06": -0.3, "methods_agree_on_the_sign": "too close to tell among these, but there is no value in LDA"}, "the barrier to uniform reversal with the layers changing roles, in meV per formula unit": {"r²SCAN+rVV10": -4.6, "r²SCAN": -7.9, "PBEsol": -7.2, "HSE06": -9.8, "methods_agree_on_the_sign": "yes"}, "the barrier to uniform reversal across the cation planes, in meV per formula unit": {"r²SCAN+rVV10": -15.5, "r²SCAN": -14.8, "PBEsol": -15.0, "LDA": -17.3, "HSE06": -14.5, "methods_agree_on_the_sign": "yes"}, "the barrier on the lowest free path found, in meV per formula unit": {"r²SCAN+rVV10": -5.9, "r²SCAN": -4.5, "PBEsol": -6.0, "HSE06": -0.2, "methods_agree_on_the_sign": "too close to tell among these, but there is no value in LDA", "note": "The other case's record lists a doubt on this. The two paths lead to different reversed states, by different routes, which the methods can rank differently."}, "the polarisation that reverses by the tetragonal structure, in μC/cm²": {"r²SCAN+rVV10": 3.6, "r²SCAN": 3.0, "PBEsol": 3.2, "methods_agree_on_the_sign": "yes among these, but there is no value in LDA"}, "the polarisation that reverses across the cation planes, in μC/cm²": {"r²SCAN+rVV10": -2.2, "r²SCAN": -2.2, "PBEsol": -1.9, "LDA": -1.9, "methods_agree_on_the_sign": "yes"}}, "r²SCAN+rVV10_structure_at_the_top_with_the_layers_changing_roles": {"cell_A": [[10.484, 0.195, 0.196], [0.133, 10.124, 0.196], [0.133, 0.195, 10.204]], "fractional_positions": {"Sr": "0.9971 0.9908 0.0156", "Zr": "0.0106 0.9974 0.5349; 0.9831 0.2518 0.2751; 0.9881 0.2631 0.7844; 0.0131 0.4958 0.0381; 0.0091 0.4869 0.5249; 0.9851 0.7628 0.2817; 0.0131 0.7294 0.7538; 0.2328 0.9950 0.2787; 0.2461 0.0009 0.7769; 0.2638 0.2548 0.0370; 0.2599 0.2563 0.5279; 0.2395 0.5003 0.2799; 0.2456 0.4941 0.7879; 0.2655 0.7616 0.0345; 0.2599 0.7612 0.5304; 0.5171 0.9974 0.0244; 0.5068 0.9926 0.5292; 0.4853 0.2532 0.2752; 0.4852 0.2546 0.7740; 0.5083 0.4981 0.0290; 0.5049 0.4892 0.5274; 0.4853 0.7590 0.2791; 0.4899 0.7429 0.7654; 0.7396 0.0031 0.2814; 0.7456 0.0224 0.7653; 0.7600 0.2647 0.0384; 0.7615 0.2667 0.5349; 0.7384 0.5010 0.2882; 0.7478 0.5140 0.7868; 0.7556 0.7473 0.0401; 0.7612 0.7659 0.5383", "O": "0.1665 0.1128 0.1290; 0.0734 0.1045 0.3735; 0.1734 0.0970 0.6050; 0.0926 0.1105 0.8435; 0.1100 0.3658 0.1591; 0.1420 0.3676 0.4051; 0.1108 0.3631 0.6524; 0.1456 0.3592 0.9052; 0.1743 0.6006 0.1171; 0.0768 0.6066 0.3737; 0.1549 0.6159 0.6373; 0.0910 0.5992 0.8792; 0.1214 0.8511 0.1628; 0.1352 0.8641 0.4071; 0.1171 0.8670 0.6505; 0.1552 0.8544 0.8912; 0.4252 0.1508 0.1166; 0.3235 0.1512 0.3641; 0.4128 0.1419 0.6264; 0.3359 0.1414 0.8778; 0.3588 0.3901 0.1524; 0.3924 0.3875 0.4030; 0.3558 0.3851 0.6515; 0.3978 0.3858 0.9021; 0.4196 0.6486 0.1282; 0.3238 0.6495 0.3736; 0.4073 0.6374 0.6244; 0.3435 0.6365 0.8783; 0.3609 0.8963 0.1488; 0.3874 0.8897 0.4031; 0.3637 0.8817 0.6494; 0.4161 0.8802 0.8984; 0.6662 0.1070 0.1231; 0.5733 0.1010 0.3696; 0.6566 0.1165 0.6141; 0.5881 0.1177 0.8703; 0.6076 0.3647 0.1541; 0.6398 0.3646 0.4061; 0.6097 0.3716 0.6567; 0.6486 0.3841 0.9055; 0.6645 0.5996 0.1279; 0.5743 0.6050 0.3739; 0.6555 0.6205 0.6338; 0.6005 0.6336 0.8905; 0.6045 0.8594 0.1489; 0.6394 0.8629 0.4049; 0.6152 0.8750 0.6604; 0.7005 0.8989 0.9162; 0.9039 0.1576 0.1346; 0.8211 0.1510 0.3780; 0.9090 0.1454 0.6311; 0.8367 0.1510 0.8782; 0.8565 0.3979 0.1557; 0.8911 0.3880 0.4058; 0.8580 0.3935 0.6566; 0.8956 0.3989 0.9069; 0.9215 0.6498 0.1247; 0.8218 0.6512 0.3772; 0.9112 0.6404 0.6182; 0.8474 0.6685 0.8706; 0.8470 0.8773 0.1612; 0.8886 0.8927 0.4122; 0.8709 0.8852 0.6726"}}, "notes_on_the_results": {"doubts": ["In LDA, the reversed state of the route by the tetragonal structure relaxed to a structure nearer to the tetragonal phase. It ended 0.15 Å rms from the pure tetragonal phase, with 0 atoms over 0.7 Å from its sites, and 8% of the way to the polar phase."]}, "run_times": ["tighter r²SCAN+rVV10 relaxations of the phases in our DFT code, 5 runs (95 atoms): 73 to 136 s each on 8 vCPUs (AMD EPYC, Intel Xeon).", "one route's r²SCAN+rVV10 relaxations and elastic bands in our DFT code, with starts and steps from PET-MAD, 3 runs (95 atoms): 825 to 1,211 s each on 8 vCPUs (Intel Xeon).", "a search for paths with PET-MAD, and its r²SCAN+rVV10 saddles in our DFT code, 2 runs (95 atoms): 1,319 to 1,637 s each on 16 vCPUs (Intel Xeon).", "r²SCAN+rVV10 single points in our DFT code, with a search for lower electronic states and Bader charges (95 atoms): 2,161 s on 8 vCPUs (Intel Xeon).", "the phases, bands and saddle relaxed again in r²SCAN, in our DFT code, with steps from PET-MAD (95 atoms): 2,654 s on 8 vCPUs (Intel Xeon).", "tighter r²SCAN relaxations of the phases in our DFT code (95 atoms): 380 s on 8 vCPUs (Intel Xeon).", "r²SCAN single points in our DFT code, with a search for lower electronic states (95 atoms): 975 s on 8 vCPUs (Intel Xeon).", "the phases, bands and saddle relaxed again in PBEsol, in our DFT code, with steps from PET-MAD (95 atoms): 1,641 s on 8 vCPUs (Intel Xeon).", "tighter PBEsol relaxations of the phases in our DFT code (95 atoms): 235 s on 8 vCPUs (Intel Xeon).", "PBEsol single points in our DFT code, with a search for lower electronic states (95 atoms): 384 s on 8 vCPUs (Intel Xeon).", "the phases, bands and saddle relaxed again in LDA, in our DFT code, with steps from PET-MAD (95 atoms): 1,608 s on 8 vCPUs (Intel Xeon).", "tighter LDA relaxations of the phases in our DFT code (95 atoms): 116 s on 8 vCPUs (Intel Xeon).", "LDA single points in our DFT code, with a search for lower electronic states (95 atoms): 128 s on 8 vCPUs (Intel Xeon).", "HSE06 single points in our DFT code, with a search for lower electronic states (95 atoms): 2,819 s on 16 vCPUs (Intel Xeon).", "r²SCAN+rVV10 single points in our DFT code, with a search for lower electronic states and Berry phases (95 atoms): 2,910 s on 8 vCPUs (Intel Xeon).", "r²SCAN single points in our DFT code, with a search for lower electronic states and Berry phases (95 atoms): 2,427 s on 8 vCPUs (Intel Xeon).", "PBEsol single points in our DFT code, with a search for lower electronic states and Berry phases (95 atoms): 598 s on 8 vCPUs (Intel Xeon).", "LDA single points in our DFT code, with a search for lower electronic states and Berry phases (95 atoms): 603 s on 8 vCPUs (Intel Xeon).", "HSE06 single points in our DFT code, with a search for lower electronic states, 2 runs (95 atoms): 12 s each on one H100."]}